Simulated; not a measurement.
{"formula": "Nb2Ru5B2Sb", "space_group": "P4/mbm", "property": "electric field gradients and quadrupole couplings", "method": {"name": "r²SCAN", "program": "dft", "known_error": "In our tests on 74 crystals, 83 quadrupole couplings of various elements lay typically 10% from the measured ones, and within 25% four times in five, though small ones can be far off."}, "notes": ["The gradients are for atoms at rest. Vzz is the tensor's principal value of largest size. A coupling is the size of eQVzz/h, for the isotope's tabulated quadrupole moment Q (Stone, IAEA, INDC(NDS)-0833, 2021). A site's number counts its element's sites in the structure's order.", "Spin–orbit coupling is left out, which can move the gradients at and beside Sb. In our tests it moved some heavy elements' by next to nothing, and Bi's in Bi₂Se₃ by over half."], "caution": "Some of these results are doubtful; see the notes after them.", "values": {"sites": {"Nb": {"Vzz_1e21_V_per_m2": -8.17, "asymmetry": 0.86, "isotope": "93Nb", "quadrupole_coupling_size_MHz": 63.2, "highest_NQR_line_MHz": 9.87}, "Ru1": {"Vzz_1e21_V_per_m2": 5.77, "asymmetry": 0.26, "isotope": "101Ru", "quadrupole_coupling_size_MHz": 64.2, "highest_NQR_line_MHz": 19.0}, "Ru2": {"Vzz_1e21_V_per_m2": -1.74, "asymmetry": 0.44, "isotope": "101Ru", "quadrupole_coupling_size_MHz": 19.3, "highest_NQR_line_MHz": 5.6}, "B": {"Vzz_1e21_V_per_m2": -0.2, "asymmetry": 0.98, "isotope": "11B", "quadrupole_coupling_size_MHz": 0.194, "highest_NQR_line_MHz": 0.112}, "Sb": {"Vzz_1e21_V_per_m2": 14.7, "asymmetry": 0.0, "Vzz_axis": "along c", "isotope": "121Sb", "quadrupole_coupling_size_MHz": 194, "highest_NQR_line_MHz": 58.1}}}, "structure": {"cell": {"a": 9.452, "c": 2.986}, "sites": [["Nb", "4g", 0.1756, 0.6756, 0], ["Ru", "2c", 0, 0.5, 0.5], ["Ru", "8j", 0.0703, 0.2199, 0.5], ["B", "4g", 0.3788, 0.8788, 0], ["Sb", "2a", 0, 0, 0]], "relaxed_in": "r²SCAN", "starting_structure": "a guess, made by putting other elements into another crystal's structure, and relaxing or resizing it with learned potentials"}, "ground_state": {"method": "r²SCAN", "program": "dft", "energy_above_hull_meV_per_atom": 0, "magnetic_order": "none"}, "notes_on_the_results": {"notes": ["By Löwdin's projections, Sb's p orbital along the axis of Vzz holds 0.96 electrons, and the two across it 1.14 each on average. These counts move charge from anions to cations, so they compare only between sites with like neighbours, and to about 0.03 electron. In our tests an imbalance of under 0.2 electron followed the gradient poorly.", "At Nb, Ru1, Ru2 and B, a coarser mesh of k-points may change the gradient by up to a quarter, or by 0.04 × 10²¹ V/m² where it is small.", "Where the asymmetry is near 1, Vzz's sign and axis say little."]}, "run_times": {"this_property": ["r²SCAN single point with electric field gradients, 2 runs (20 atoms): 18 s (700 k-points) and 19 s (324 k-points) on 16 vCPUs.", "r²SCAN single point (20 atoms, 324 k-points): 19 s on 16 vCPUs (AMD EPYC).", "Together these used 15 vCPU-minutes."]}}